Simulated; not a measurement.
{"formula": "NaAlSe2", "space_group": "I4/mcm", "property": "elastic stiffness", "method": {"name": "r²SCAN, from the stresses under strains of about 1% with the atoms relaxed, at 0 K", "program": "dft", "known_error": "In our tests of r²SCAN on semiconductors and insulators without moments, the bulk modulus was typically 6% from the measured one (167 crystals), and the shear modulus 4%, mostly too high (57)."}, "notes": ["The constants are the independent ones, in Voigt's notation, with x along a and y in the plane of a and b.", "The first three moduli are a polycrystal's, as Hill's means of Reuss's and Voigt's bounds, and they give the sound speeds and the Debye temperature. The hydrostatic bulk modulus is a single crystal's, in the limit of zero pressure. The minimum conductivity is Cahill's estimate of what vibrations alone would carry in the same solid fully disordered, at high temperature, and isn't the crystal's.", "An elastically stable crystal can still have unstable vibrations.", "The remaining notes are on the crystal's structure and ground state.", "A real form can lie above another if it is made at high pressure or temperature. DFT can also misrank two forms, as r²SCAN puts rutile above anatase, and hcp Co above bcc.", "The gap in r²SCAN is typically 20 to 30% too narrow, by our tests."], "caution": "Some of these results are doubtful; see the notes after them.", "values": {"bulk_modulus_GPa": 31.9, "shear_modulus_GPa": 12.0, "young_modulus_GPa": 31.9, "poisson_ratio": 0.33, "elastically_stable": true, "elastic_constants_GPa": {"C11": 36.0, "C12": 33.5, "C13": 11.1, "C33": 117, "C44": 16.1, "C66": 18.2}, "density_g_per_cm3": 3.73, "hydrostatic_bulk_modulus_GPa": 30.5, "bulk_modulus_bounds_GPa": [30.5, 33.4], "shear_modulus_bounds_GPa": [5.0, 19.0], "universal_anisotropy_index": 14, "bulk_over_shear_modulus": 2.67, "young_moduli_along_x_y_z_GPa": [4.8, 4.8, 113], "linear_compressibilities_along_x_y_z_per_TPa": [13.4, 13.4, 6.0], "longitudinal_sound_speed_km_per_s": 3.58, "transverse_sound_speed_km_per_s": 1.79, "mean_sound_speed_km_per_s": 2.01, "debye_temperature_K": 210, "minimum_lattice_thermal_conductivity_W_per_m_K": 0.49}, "structure": {"cell": {"a": 7.64, "c": 6.339}, "sites": [["Na", "4a", 0, 0, 0.25], ["Al", "4b", 0, 0.5, 0.25], ["Se", "8h", 0.1681, 0.6681, 0]], "relaxed_in": "r²SCAN", "starting_structure": "a calculated one from the Materials Project"}, "ground_state": {"method": "r²SCAN", "program": "dft", "energy_above_hull_meV_per_atom": 24, "magnetic_order": "none"}, "notes_on_the_results": {"notes": ["The crystal is so anisotropic that its polycrystal's shear modulus, and what follows from that, is only a rough guide.", "The remaining notes are on the crystal's structure and ground state.", "The crystal lies 24 meV per atom above another structure of this formula, one from our own calculations in space group I-42d."]}, "run_times": {"this_property": ["r²SCAN relaxation in a fixed cell for the elastic constants, 2 runs (8 atoms, 5×5×5 k-mesh): 11 s (4 steps) and 13 s (6 steps) on 16 vCPUs (AMD EPYC).", "r²SCAN relaxation in a fixed cell for the elastic constants, 3 runs (8 atoms, 5×5×5 k-mesh): from 10 s (4 steps) to 16 s (3 steps) on 4 vCPUs, summing to 42 s.", "Together these used 9.2 vCPU-minutes."]}}